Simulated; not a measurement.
{"formula": "PtS2Cl6", "space_group": "P-1", "property": "refractive index and optical absorption", "method": {"name": "r²SCAN+rVV10 by independent particles, moved to HSE06's gap, without excitons, local fields, phonons or spin–orbit coupling", "program": "dft", "known_error": "In our tests on three crystals of molecules or rare-gas atoms the refractive index was 6 to 9% too high, partly because their relaxed cells are denser than the measured ones."}, "notes": ["If p, d or f levels of Pt form a band edge, spin–orbit coupling mixes them, which can shrink the spread between polarisations.", "If this gap lies between the filled and the empty d levels of Pt, excitations within that shell can absorb light far below it.", "The onsets rest on HSE06's gap, which is too narrow in such crystals, and leave out excitons, which lower a real edge and so take back much of that error, or reverse it. In our two tests, that gap lay 0.3 and 0.4 eV above the measured edge of absorption.", "Coordinates of k are in the reciprocal axes of the conventional cell.", "The remaining notes are on the crystal's structure and ground state.", "In a crystal of molecules, the gap in r²SCAN+rVV10 was typically 35 to 45% narrower than by G₀W₀ in our tests.", "With spin–orbit coupling a gap in r²SCAN+rVV10 is usually too narrow, so it needn't be nearer the real one than the gap without."], "caution": "Some of these results are doubtful; see the notes after them.", "structure": {"cell": {"a": 4.942, "b": 5.958, "c": 7.959, "alpha": 101.44, "beta": 97.01, "gamma": 101.31}, "sites": [["Pt", "1a", 0, 0, 0], ["S", "2i", 0.2885, 0.2863, 0.2132], ["Cl", "2i", 0.0579, 0.5366, 0.2392], ["Cl", "2i", 0.2831, 0.1913, 0.4443], ["Cl", "2i", 0.3258, 0.1021, 0.8271]], "relaxed_in": "r²SCAN+rVV10", "starting_structure": "a measured one from the Crystallography Open Database"}, "values": {"refractive_index_at_long_wavelengths": 2.13, "electronic_permittivity": 4.54, "refractive_index_at_589_nm": 2.24, "refractive_index_at_589_nm_by_polarisation": {"at 37° from a": 2.04, "at 28° from b": 2.33, "at 10° from c": 2.35}, "birefringence_at_long_wavelengths": 0.274, "birefringence_at_589_nm": 0.313, "abbe_number": 12, "onset_of_direct_absorption_at_1_per_μm_eV": 3.04, "onset_above_band_gap_eV": 0.0, "onset_of_direct_absorption_at_10_per_μm_eV": 3.36, "direct_absorption_at_589_nm_per_μm": 0, "efficiency_of_an_ideal_solar_cell_0.5_μm_thick_by_direct_absorption_percent": 4.1}, "ground_state": {"method": "r²SCAN+rVV10", "program": "dft", "energy_above_hull_meV_per_atom": 61, "magnetic_order": "none"}, "notes_on_the_results": {"notes": ["Every transition is moved up by 1.02 eV, which makes the least direct gap 3.04 eV, as in HSE06. That is also its band gap.", "The transition across r²SCAN+rVV10's least direct gap, at the zone-boundary point k = (0, 0.5, −0.5), is allowed: its Kane energy 2|p|²/m is 1.01 eV, as a mean over polarisations.", "Some polarisation reaches 1 per μm at 3.04 eV, and at 3.40 eV all of them do, a spread of 0.36 eV. The first polarisation lies at 32° from a and the last at 54° from b, 88° apart.", "Up to 10 eV, the mean ε₂, smoothed by 0.1 eV, has peaks of 3.2 at 4.3 eV, 5.9 at 5.1 eV and 3.0 at 8.1 eV.", "Sunlight (AM1.5G) offers 1.7 mA/cm² above the band gap of 3.04 eV, of which a film 500 nm thick on a mirror, with no reflection at its front, absorbs 1.6. With only the radiative loss of a perfect absorber with that gap, a film's efficiency would be 4.1%.", "Spin–orbit coupling, which is left out, narrows the least direct gap by 0.15 eV, and may move the onsets by as much.", "The remaining notes are on the crystal's structure and ground state.", "The crystal's relaxation moved far from the starting structure.", "Its cell's a ends 14% longer than in the measured structure from which it began, which is beyond the usual error."]}, "run_times": {"this_property": ["HSE06 single point with band energies (9 atoms, 48 k-points, bands at 3 k-points): 13 s on 16 vCPUs (AMD EPYC).", "r²SCAN+rVV10 single point with independent-particle optics (9 atoms, 80 k-points, 40-point k-mesh for the optics, 83 bands, k·p interpolation between the k-points): 35 s on 4 vCPUs (AMD EPYC).", "r²SCAN+rVV10 single point with independent-particle optics (9 atoms, 80 k-points, 1 k-point for the optics, 22 empty bands): 28 s on 4 vCPUs (AMD EPYC).", "Together these used 7.7 vCPU-minutes."]}}